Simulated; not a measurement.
{"formula": "LiAgTe", "space_group": "F-43m", "property": "band gap", "method": {"name": "HSE06, without phonons or spin–orbit coupling, but for the values that name the coupling", "program": "dft", "known_error": "In our tests on 80 compounds of Cu or Ag, HSE06 missed the measured gap by 0.35 eV on average, and was usually too narrow."}, "notes": ["The change that spin–orbit coupling makes to the gap is from HSE06 made self-consistent with it."], "values": {"band_gap_eV": 1.62, "gap_type": "direct", "valence_top_at": "Γ", "conduction_bottom_at": "Γ", "least_direct_gap_eV": 1.62, "band_gap_with_spin_orbit_eV": 1.38, "least_direct_gap_with_spin_orbit_eV": 1.38}, "structure": {"cell": {"a": 6.602}, "sites": [["Li", "4a", 0, 0, 0], ["Ag", "4b", 0.5, 0.5, 0.5], ["Te", "4c", 0.25, 0.25, 0.25]], "relaxed_in": "r²SCAN", "starting_structure": "a calculated one from the Open Quantum Materials Database"}, "ground_state": {"method": "r²SCAN", "program": "dft", "energy_above_hull_meV_per_atom": 11, "band_gap_eV": 1.22, "band_gap_with_spin_orbit_eV": 1.03, "magnetic_order": "none"}, "notes_on_the_results": {"notes": ["The remaining notes are on the crystal's structure and ground state.", "An estimate puts this formula's other structure higher. It rests on a stored DFT result in the DFT code's r²SCAN+rVV10, shifted by a fit to the scale of the DFT code's r²SCAN. Only the shift depends on a structure that a learned potential relaxed."]}, "run_times": {"this_property": ["HSE06 single point, 2 runs (3 atoms): 5 s (4×4×4 k-mesh) and 7 s (6×6×6 k-mesh) on 16 vCPUs (Intel Xeon).", "HSE06+SOC single point (3 atoms, 4×4×4 k-mesh): 20 s on 16 vCPUs (Intel Xeon).", "Together these used 8.5 vCPU-minutes."]}}